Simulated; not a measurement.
{"formula": "MgSb2F12", "space_group": "P-1", "property": "Seebeck coefficient against doping and temperature", "of": {"carriers": "holes"}, "method": {"name": "Boltzmann equation at a constant relaxation time, on r²SCAN's bands with spin–orbit coupling and without rVV10", "program": "The DFT code and BoltzTraP2 26.3.1", "known_error": "In our only tests with gaps over 1 eV in r²SCAN, on three oxides and TiCoSb, whose gaps reach 2.2 eV, it fell short of all 14 measured coefficients, typically by a third. Our checks add no k-points between the lines that a note describes, so a value can occasionally be off by several times what they show, above all where many bands cross near an edge, as in a supercell."}, "notes": ["Each mass is that of one parabolic band with as many holes and the same conductivity or Seebeck coefficient.", "The values without an axis are for grains of all orientations side by side. In so low a symmetry the axes are the conductivity's principal ones, which are found anew at each doping and temperature.", "While one sign of carrier conducts, the coefficient depends on how the relaxation time changes with energy, and not on its length. The second set of values has scattering in proportion to the density of states, which in doped crystals missed measurements by more, nearly always falling short, and sometimes had the wrong sign.", "Doping only moves the Fermi level in the static crystal's bands, which is crude at 10²¹ per cm³. Phonon drag and polarons are left out, and whether the crystal can be so doped or so heated isn't calculated.", "The remaining notes are on the crystal's structure and ground state.", "The gap of a halide in r²SCAN+rVV10 is typically 25 to 35% too narrow, by our tests."], "caution": "Some of these results are doubtful; see the notes after them.", "values": {"net_doping_per_cm3": [1e+18, 1e+19, 1e+20, 1e+21], "seebeck_coefficient_microvolt_per_K": {"300 K": [816, 617, 420, 227], "600 K": [891, 692, 494, 297], "900 K": [925, 726, 528, 330]}, "seebeck_coefficient_with_scattering_by_density_of_states_microvolt_per_K": {"300 K": [760, 562, 364, 171], "600 K": [853, 655, 456, 261], "900 K": [902, 703, 505, 308]}, "seebeck_coefficient_by_axis_microvolt_per_K": {"best conducting": {"300 K": [823, 624, 427, 234], "600 K": [888, 690, 492, 294], "900 K": [914, 715, 517, 318]}, "second": {"300 K": [795, 597, 398, 204], "600 K": [882, 683, 485, 289], "900 K": [930, 732, 534, 336]}, "third": {"300 K": [839, 640, 443, 254], "600 K": [934, 735, 537, 340], "900 K": [971, 773, 574, 376]}}, "conductivity_over_relaxation_time_1e18_per_ohm_m_s": {"300 K": [0.0014, 0.014, 0.14, 1.3], "600 K": [0.00086, 0.0086, 0.086, 0.83], "900 K": [0.00064, 0.0064, 0.064, 0.62]}, "conductivity_over_relaxation_time_by_axis_1e18_per_ohm_m_s": {"best conducting": {"300 K": [0.0027, 0.027, 0.26, 2.5], "600 K": [0.0017, 0.017, 0.17, 1.6], "900 K": [0.0012, 0.012, 0.12, 1.2]}, "second": {"300 K": [0.0012, 0.012, 0.12, 1.1], "600 K": [0.00067, 0.0067, 0.066, 0.63], "900 K": [0.00049, 0.0049, 0.049, 0.48]}, "third": {"300 K": [0.0003, 0.003, 0.029, 0.28], "600 K": [0.00024, 0.0024, 0.024, 0.23], "900 K": [0.00022, 0.0022, 0.022, 0.22]}}, "fermi_level_below_the_valence_band_top_eV": {"300 K": [-0.19, -0.13, -0.07, -0.01], "600 K": [-0.44, -0.32, -0.2, -0.08], "900 K": [-0.71, -0.53, -0.35, -0.17]}, "conductivity_mass_in_electron_masses": {"300 K": [20, 20, 20, 22], "600 K": [33, 33, 33, 34], "900 K": [44, 44, 44, 45]}, "seebeck_mass_in_electron_masses": {"300 K": [12, 12, 12, 12], "600 K": [11, 11, 11, 11], "900 K": [9.4, 9.4, 9.4, 9.3]}, "highest_power_factor_over_relaxation_time_1e10_W_per_m_K2_s": {"300 K": 6.6, "600 K": 7.3, "900 K": 6.8}, "doping_at_that_power_factor_per_cm3": {"300 K": 1e+21, "600 K": 1e+21, "900 K": 1e+21}, "seebeck_coefficient_at_that_power_factor_microvolt_per_K": {"300 K": 227, "600 K": 297, "900 K": 330}, "gap_of_these_bands_eV": 5.58}, "structure": {"cell": {"a": 4.933, "b": 5.337, "c": 8.507, "alpha": 74.33, "beta": 89.59, "gamma": 63}, "sites": [["Mg", "1a", 0, 0, 0], ["Sb", "2i", 0.2654, 0.5104, 0.7337], ["F", "2i", 0.0092, 0.7339, 0.8724], ["F", "2i", 0.0345, 0.2604, 0.4468], ["F", "2i", 0.0737, 0.26, 0.807], ["F", "2i", 0.4502, 0.7464, 0.0636], ["F", "2i", 0.4575, 0.7456, 0.7112], ["F", "2i", 0.4617, 0.7467, 0.3708]], "relaxed_in": "r²SCAN+rVV10", "starting_structure": "a guess, made by putting other elements into another crystal's structure, and relaxing or resizing it with learned potentials"}, "ground_state": {"method": "r²SCAN+rVV10", "program": "dft", "energy_above_hull_meV_per_atom": 0, "magnetic_order": "none"}, "notes_on_the_results": {"notes": ["The holes are so heavy that they may hop rather than move in bands, which the calculation assumes.", "The bands have a gap of 5.58 eV, against a gap of 5.57 eV without spin–orbit coupling.", "Within 0.3 eV of their top, the valence bands have maxima at the zone-boundary point k = (0, 0, 0.5) (one valley), at the zone-boundary point k = (0, 0, 0.5) (one valley, 0.06 eV lower), at Γ (one valley, 0.12 eV lower), at a point near k = (0.13, 0.04, −0.06) (2 valleys, 0.15 eV lower) and further off at other points. Here k is in the reciprocal axes of the conventional cell. Valleys with a barrier of under 15 meV between them count as one. Where two bands cross, the interpolation can make the crossing look like a valley.", "The sums count the calculated bands' states within 1.2 eV of the band edges, with BoltzTraP2's limit on the Fermi function's argument (fd._FD_XMAX) set to 60. For the second set, our script finds the mean squared velocity at each energy in bins of 0.005 meV, on up to eight randomly shifted k-meshes.", "BoltzTraP2 interpolated the bands from 690 k-points that symmetry leaves distinct, and misses further points near the edges by about 1 meV. The crystal's lattice planes lie up to 8.1 Å apart, so each k-point near a band edge was put on a line of 16 across the zone, at right angles to those planes. As a check, the sums were repeated with lines of half as many, and with a Fourier series that is smoother from one line to the next, each time with other random shifts. That changes the given tables of Seebeck coefficients and conductivities by 2% or less, with a coefficient's size taken as at least 86 μV/K and at most 500.", "The highest power factor is sought among the dopings of 10¹⁷ to 10²¹ per cm³ that give the coefficient the carriers' own sign, and leave the Fermi level within 0.5 eV of the gap. At 300, 600 and 900 K it is still rising at one of those limits."]}, "run_times": {"this_property": ["r²SCAN single point (15 atoms, 60 k-points): 13 s on 4 vCPUs (AMD EPYC).", "r²SCAN single point (15 atoms, 224 k-points): 10 s on 16 vCPUs (AMD EPYC).", "r²SCAN single point with band energies (15 atoms, 60 k-points, bands at 192 k-points): 12 s on 16 vCPUs (AMD EPYC).", "r²SCAN single point with band energies (15 atoms, 60 k-points, bands at 14 k-points): 11 s on 4 vCPUs (AMD EPYC).", "r²SCAN+SOC single point with band energies, 2 runs (15 atoms, 60 k-points): 28 s (bands at 114 k-points) and 35 s (bands at 118 k-points) on 16 vCPUs (AMD EPYC).", "r²SCAN+SOC single point with band energies, 2 runs (15 atoms, 60 k-points, bands at 248 k-points): 90 to 92 s each on 16 vCPUs (Intel Xeon).", "BoltzTraP2, band interpolation and Boltzmann transport, 3 runs (15 atoms, 18 bands): from 39 s (346 irreducible k-points) to 42 s (690 irreducible k-points) on 4 vCPUs (AMD EPYC), summing to 2.0 min.", "BoltzTraP2, band interpolation and search for valleys (15 atoms, 18 bands, 200 irreducible k-points): 2 s on 4 vCPUs (AMD EPYC).", "Together these used 81 vCPU-minutes."]}}